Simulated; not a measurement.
{"material": "amorphous Ba₀.₉Ta₀.₁O₁.₁₅ on monolayer MoTe₂", "family": "amorphous insulators on monolayer channels", "design": {"channel": "MoTe2", "host": "Ba", "guest": "Ta", "share": 0.1, "nitrogen": 0}, "what": "one cell of amorphous Ba₀.₉Ta₀.₁O₁.₁₅", "formula": "Ba38Ta4O48", "method": "Quenched from the melt with the learned potential PET-MAD, which also gave the vibrations, and relaxed with its cell in r²SCAN (our DFT code). The gap with vibrations is from one snapshot, so its difference from the gap at rest is noisy. A gap is at Γ. It passes over one filled level for every 20 anions, and up to as many empty ones that are spread over fewer than ten atoms. Our DFT code is version 0.2.0, and VASP is version 6.6.1, in our patched build r10. PET-MAD gives forces in two ways, as the gradient of its energy and by a quicker direct prediction, which needn't agree with it. This cell was quenched with the gradient, and the glasses in the method's own check against measurements with the direct forces. The optical permittivity is from r²SCAN in VASP.", "check_against_measurements": {"summary": "This method failed its check, against 20 barriers for holes by photoemission on MoS₂ and WS₂ of one or more layers. A change of insulator was 1.31 eV off (root mean square), where 0.5 was allowed and predicting no change gives 1.28. The values were 1.0 eV off, and the worst, one each of TiO₂ and ZnO, 2.5 eV. Three changes of channel on silica were 0.95 eV off, against 0.57. Six conduction edges by internal photoemission were from 0.4 eV too low to 1.4 eV too high. These figures are from before hydrogen was tethered to the anions in the melt. The channel's gap, which the barrier for electrons subtracts, is unchecked, as are the density, the permittivity and the bonds.", "properties": {}}, "caveats": ["By our own rule, a cell is partly crystallised if its cations' strongest Bragg peak is over half a perfect crystal's. Glassy ones have 0.15 to 0.4 of it, and some lie between.", "The hybrid's gaps of these glasses can miss those of real films by about 2 eV either way. Silica's is 9.9 eV against a measured 8.9 (Afanas'ev and Stesmans, 2000)."], "quench_ps": 13.8, "partly_crystallised": false, "density_g_cm3": 5.333, "optical_permittivity_zz": 3.506, "gap_ev": {"r2scan": 2.597, "hse06": 3.467, "dielectric_dependent_pbe0": 4.469, "dielectric_dependent_pbe0_with_vibrations": 4.262}, "cations": {"Ba": {"anions_around": 4.947, "median_bond_angstrom": 2.655}, "Ta": {"anions_around": 4.25, "median_bond_angstrom": 1.859}}, "largest_force_left_ev_angstrom": 1.048, "structure_from_learned_potential": {"lattice_angstrom": [[12.876, 0.0, 0.0], [0.0, 12.876, 0.0], [0.0, 0.0, 12.876]], "sites_fractional": [["Ba", 0.7183, 0.915, 0.2237], ["O", 0.3193, 0.8054, 0.2368], ["O", 0.754, 0.1077, 0.2791], ["Ba", 0.3873, 0.2006, 0.5709], ["Ba", 0.4408, 0.6442, 0.8782], ["O", 0.4165, 0.2447, 0.7587], ["Ba", 0.4922, 0.7122, 0.2489], ["O", 0.7283, 0.657, 0.5678], ["Ta", 0.801, 0.4095, 0.143], ["O", 0.1348, 0.3297, 0.2847], ["Ta", 0.7291, 0.6372, 0.4266], ["Ba", 0.0648, 0.3733, 0.6364], ["Ba", 0.938, 0.2193, 0.875], ["O", 0.4609, 0.2793, 0.2456], ["Ba", 0.7923, 0.4423, 0.6187], ["Ba", 0.8265, 0.7136, 0.7407], ["O", 0.5427, 0.8777, 0.6374], ["Ba", 0.663, 0.9145, 0.4984], ["Ba", 0.6886, 0.6797, 0.0154], ["O", 0.0795, 0.5433, 0.0961], ["O", 0.4784, 0.3681, 0.5044], ["Ba", 0.9016, 0.9287, 0.9802], ["O", 0.5538, 0.8985, 0.3401], ["O", 0.1864, 0.8339, 0.7704], ["Ta", 0.8498, 0.0361, 0.6653], ["O", 0.8741, 0.3327, 0.2406], ["O", 0.583, 0.2079, 0.9611], ["Ba", 0.6097, 0.1581, 0.7695], ["Ba", 0.2483, 0.6338, 0.1321], ["Ba", 0.287, 0.2082, 0.2107], ["Ba", 0.3441, 0.9219, 0.6684], ["Ba", 0.0903, 0.3543, 0.0933], ["O", 0.2135, 0.2758, 0.555], ["O", 0.3623, 0.0437, 0.1378], ["Ba", 0.4428, 0.8917, 0.0477], ["O", 0.6464, 0.868, 0.0479], ["O", 0.2956, 0.0384, 0.5177], ["Ba", 0.2703, 0.4075, 0.4138], ["Ba", 0.1645, 0.9192, 0.1625], ["Ba", 0.3949, 0.1512, 0.9372], ["O", 0.0898, 0.7527, 0.2703], ["O", 0.0772, 0.8276, 0.9922], ["O", 0.7909, 0.7509, 0.3587], ["Ba", 0.2354, 0.6896, 0.388], ["O", 0.9152, 0.9104, 0.1784], ["O", 0.797, 0.0364, 0.8011], ["O", 0.4547, 0.9778, 0.865], ["O", 0.6798, 0.3322, 0.742], ["Ba", 0.3749, 0.9619, 0.3476], ["Ba", 0.5398, 0.4322, 0.3448], ["Ba", 0.9566, 0.6936, 0.1326], ["O", 0.1557, 0.6331, 0.8647], ["O", 0.8587, 0.9003, 0.6186], ["O", 0.8104, 0.5515, 0.159], ["O", 0.6278, 0.6931, 0.8241], ["O", 0.369, 0.5715, 0.7014], ["Ba", 0.6202, 0.8907, 0.8228], ["Ba", 0.6447, 0.3863, 0.9227], ["Ba", 0.4963, 0.6893, 0.591], ["Ba", 0.4957, 0.4203, 0.691], ["Ba", 0.2757, 0.3843, 0.8493], ["O", 0.3632, 0.5501, 0.2824], ["O", 0.8513, 0.3776, 0.0104], ["O", 0.4867, 0.6332, 0.0732], ["O", 0.8663, 0.7202, 0.9361], ["O", 0.3216, 0.7618, 0.5469], ["O", 0.9792, 0.1151, 0.0219], ["O", 0.6605, 0.3745, 0.1458], ["O", 0.4594, 0.4535, 0.905], ["Ba", 0.441, 0.4347, 0.0995], ["Ba", 0.9925, 0.45, 0.3663], ["Ba", 0.118, 0.1141, 0.4969], ["Ba", 0.773, 0.2356, 0.423], ["O", 0.2823, 0.3215, 0.0398], ["O", 0.7774, 0.5031, 0.4071], ["O", 0.9722, 0.1106, 0.6633], ["O", 0.2956, 0.7739, 0.9732], ["O", 0.139, 0.525, 0.4956], ["O", 0.5875, 0.6299, 0.4035], ["Ba", 0.5965, 0.172, 0.1585], ["Ba", 0.1991, 0.6433, 0.6541], ["O", 0.0951, 0.0243, 0.3167], ["Ba", 0.9811, 0.5294, 0.9029], ["Ta", 0.1731, 0.772, 0.8983], ["Ba", 0.9744, 0.8679, 0.3622], ["Ba", 0.9483, 0.1225, 0.2098], ["O", 0.9206, 0.3295, 0.508], ["O", 0.9152, 0.5391, 0.7184], ["O", 0.075, 0.3558, 0.8493], ["O", 0.7468, 0.0955, 0.581]]}, "structure_after_r2scan": {"lattice_angstrom": [[12.626, -0.546, 0.829], [-0.546, 13.024, 0.01], [0.829, 0.01, 12.784]], "sites_fractional": [["Ba", 0.7017, 0.9301, 0.2429], ["O", 0.3141, 0.7939, 0.2129], ["O", 0.7827, 0.0464, 0.3935], ["Ba", 0.3913, 0.1961, 0.5435], ["Ba", 0.5039, 0.6837, 0.8545], ["O", 0.4015, 0.2678, 0.7252], ["Ba", 0.4856, 0.6959, 0.2365], ["O", 0.7424, 0.7338, 0.4945], ["Ta", 0.801, 0.3802, 0.1013], ["O", 0.1146, 0.3086, 0.2709], ["Ta", 0.7153, 0.653, 0.3811], ["Ba", 0.0654, 0.3352, 0.6019], ["Ba", 0.9819, 0.2126, 0.8818], ["O", 0.4289, 0.2964, 0.2701], ["Ba", 0.8197, 0.4941, 0.5997], ["Ba", 0.9038, 0.7643, 0.7636], ["O", 0.5071, 0.8185, 0.6864], ["Ba", 0.6464, 0.9021, 0.5454], ["Ba", 0.7222, 0.709, 0.0329], ["O", 0.0938, 0.5575, 0.174], ["O", 0.5842, 0.2885, 0.4865], ["Ba", 0.9775, 0.9473, 0.9991], ["O", 0.5465, 0.8468, 0.3938], ["O", 0.1312, 0.8244, 0.786], ["Ta", 0.865, 0.0363, 0.7013], ["O", 0.8756, 0.3211, 0.1983], ["O", 0.5207, 0.2641, 0.9721], ["Ba", 0.5448, 0.1832, 0.7955], ["Ba", 0.2693, 0.6257, 0.0896], ["Ba", 0.2412, 0.1874, 0.2975], ["Ba", 0.3479, 0.917, 0.7334], ["Ba", 0.0992, 0.3709, 0.0962], ["O", 0.2092, 0.2299, 0.5022], ["O", 0.337, 0.0687, 0.1385], ["Ba", 0.4078, 0.9076, 0.048], ["O", 0.6115, 0.9013, 0.0685], ["O", 0.3218, 0.0123, 0.5581], ["Ba", 0.2892, 0.4342, 0.4139], ["Ba", 0.1566, 0.9235, 0.2043], ["Ba", 0.2905, 0.1658, 0.9728], ["O", 0.0406, 0.7789, 0.3054], ["O", 0.1226, 0.8155, 0.0393], ["O", 0.7459, 0.7277, 0.2548], ["Ba", 0.1756, 0.6665, 0.3479], ["O", 0.9089, 0.955, 0.1833], ["O", 0.8606, 0.9965, 0.8405], ["O", 0.4468, 0.0154, 0.8735], ["O", 0.6854, 0.3662, 0.7133], ["Ba", 0.3621, 0.8991, 0.3999], ["Ba", 0.5911, 0.3925, 0.3334], ["Ba", 0.96, 0.6849, 0.1533], ["O", 0.1528, 0.6112, 0.8954], ["O", 0.9117, 0.9302, 0.6174], ["O", 0.8314, 0.521, 0.0863], ["O", 0.7042, 0.7547, 0.851], ["O", 0.3262, 0.5041, 0.5981], ["Ba", 0.641, 0.9302, 0.8662], ["Ba", 0.6393, 0.4242, 0.8907], ["Ba", 0.4474, 0.6773, 0.5513], ["Ba", 0.5209, 0.4222, 0.6333], ["Ba", 0.2889, 0.4166, 0.8091], ["O", 0.3448, 0.5495, 0.252], ["O", 0.8432, 0.3356, 0.9657], ["O", 0.5272, 0.6232, 0.0489], ["O", 0.9488, 0.7309, 0.9448], ["O", 0.2862, 0.7403, 0.4991], ["O", 0.0891, 0.1313, 0.0077], ["O", 0.6553, 0.3502, 0.1364], ["O", 0.4956, 0.5048, 0.8095], ["Ba", 0.4351, 0.4249, 0.1036], ["Ba", 0.982, 0.4369, 0.346], ["Ba", 0.1273, 0.0474, 0.5498], ["Ba", 0.7472, 0.2101, 0.5259], ["O", 0.2806, 0.3678, 0.0106], ["O", 0.7955, 0.5418, 0.3807], ["O", 0.9666, 0.1472, 0.6777], ["O", 0.3045, 0.7779, 0.9013], ["O", 0.1118, 0.5077, 0.4784], ["O", 0.5745, 0.5918, 0.3974], ["Ba", 0.5251, 0.1714, 0.1328], ["Ba", 0.1597, 0.6142, 0.6327], ["O", 0.0828, 0.0316, 0.3642], ["Ba", 0.9689, 0.5162, 0.8851], ["Ta", 0.1563, 0.7549, 0.9058], ["Ba", 0.9169, 0.89, 0.4008], ["Ba", 0.9443, 0.1329, 0.2693], ["O", 0.8966, 0.3418, 0.5121], ["O", 0.9465, 0.5827, 0.7103], ["O", 0.082, 0.3664, 0.8075], ["O", 0.7245, 0.0593, 0.6841]]}, "run_times": ["r²SCAN and HSE06 on the channel in our DFT code, 2 runs (3 to 12 atoms): 17 to 235 s each on 16 vCPUs (AMD EPYC, Intel Xeon).", "melt and quench of the film with PET-MAD, 16 runs (135 atoms): 1,082 to 2,100 s each on 4 vCPUs (AMD EPYC, Intel Xeon).", "relaxation of the sheet on the film with PET-MAD and D3, 16 runs (171 atoms): 198 to 643 s each on 4 vCPUs (AMD EPYC, Intel Xeon).", "r²SCAN+rVV10 relaxation of the stack in our DFT code, 16 runs (171 atoms): 162 to 581 s each on 16 vCPUs (AMD EPYC, Intel Xeon).", "melt, quench and vibrations of the glass with PET-MAD, on its energy's gradient, 6 runs (90 atoms): 2,747 to 2,887 s each on 4 vCPUs (AMD EPYC).", "r²SCAN relaxation of the glass in our DFT code, 6 runs (90 atoms): 267 to 995 s each on 16 vCPUs (AMD EPYC, Intel Xeon).", "levels of the glass in our DFT code, once with HSE06 and twice with dielectric-dependent PBE0, 6 runs (90 atoms): 254 to 603 s each on 16 vCPUs (AMD EPYC, Intel Xeon)."]}